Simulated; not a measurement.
{"formula": "BaReO4Cl", "space_group": "Pmn2_1", "property": "band gap", "method": {"name": "HSE06, without phonons or spin–orbit coupling, but for the values that name the coupling", "program": "dft"}, "notes": ["The change that spin–orbit coupling makes to the gap is from HSE06 made self-consistent with it.", "Coordinates of k are in the reciprocal axes of the conventional cell."], "values": {"band_gap_eV": 4.77, "gap_type": "indirect", "valence_top_at": "Γ", "conduction_bottom_at": "zone-boundary point k = (0.5, 0.5, 0.5)", "least_direct_gap_eV": 4.86, "least_direct_gap_at": "Γ", "band_gap_with_spin_orbit_eV": 4.72, "least_direct_gap_with_spin_orbit_eV": 4.81}, "structure": {"cell": {"a": 5.784, "b": 9.805, "c": 4.601}, "sites": [["Ba", "2a", 0, 0.1841, 0], ["Re", "2a", 0, 0.6319, 0.092], ["O", "2a", 0, 0.4648, 0.9734], ["O", "2a", 0, 0.6318, 0.465], ["O", "4b", 0.2487, 0.7178, 0.9855], ["Cl", "2a", 0, 0.961, 0.4939]], "relaxed_in": "r²SCAN", "starting_structure": "a calculated one, made by putting other elements into a structure from the Materials Project or the Crystallography Open Database and relaxing it with the learned potential PET-OMat"}, "ground_state": {"method": "r²SCAN", "program": "dft", "energy_above_hull_meV_per_atom": 0, "band_gap_eV": 3.87, "band_gap_with_spin_orbit_eV": 3.82, "magnetic_order": "none"}, "notes_on_the_results": {"on_the_method": {"known_error": "In our tests on 35 oxides of early transition metals to which it gave over 4 eV, HSE06's gap was always wider than the measured one, mostly an edge of absorption, by 1.0 eV on average."}}, "run_times": {"this_property": ["HSE06 single point with band energies, 2 runs (14 atoms): 19 s (24 k-points, bands at 5 k-points) and 20 s (18 k-points, bands at 1 k-point) on 16 vCPUs (Intel Xeon).", "HSE06+SOC single point with band energies (14 atoms, 18 k-points, bands at 1 k-point): 1.8 min on 16 vCPUs (Intel Xeon).", "Together these used 39 vCPU-minutes."]}}